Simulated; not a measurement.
{"formula": "KCuHfF7", "space_group": "Cmcm", "property": "orbital make-up of the electronic states", "method": {"name": "r²SCAN+U (U = 3 eV on Cu), with Löwdin's projections of the states", "program": "our DFT code", "known_error": "In our tests on eleven compounds of Cr to Ni, VASP's U, which acts on other orbitals than our DFT code's, gave the d states 1 to 9 points more of the valence edge, in one made the lowest empty state another band's, and moved the d states' centre up by up to 0.4 eV and the anion's p down by up to 0.6 in the five where those were compared, while another choice of orbitals often changes a share by 10 to 60% of itself."}, "notes": ["Our DFT code projects the states on free atoms' orbitals, made orthogonal by Löwdin's method, and our own script averages over energy, so counts and shares are approximate.", "A shell's centre is the mean energy of the middle 80% of its filled states, over all its element's atoms, and its marks are the means around their 10% and 90% points. Its count includes its share of the bonds, so a formally empty shell has one too.", "What a shell has below the lowest energy that is counted, as in the 2s bands of N, O and F, is left out, so its count can be short.", "Energies are from the valence-band top, and states are counted down to −12 eV, or −17 for K 3p. A shell may have gaps between its marks, so its centre is a mean and needn't be a level. Weight in a distant band can pull a mark far out, and the centre too.", "The U lowers the filled states of the shell that it acts on and raises the empty ones, so these figures depend on its size.", "The shares of the highest filled and the lowest empty state are means over any states that are degenerate with them. Those within 0.3 eV can differ, since a flatter band nearby can outweigh that state.", "The rest of the states lies in shells that aren't named, such as most elements' outer s, or in no orbital, as between the atoms. Most metals' empty p shells aren't projected on, so their neighbours' counts and shares take in part of that weight.", "These states are calculated without spin–orbit coupling, which would split Hf 5d.", "The remaining notes are on the crystal's structure and ground state.", "In our tests on five chlorides and bromides, the gap in r²SCAN with a U was up to 1.5 eV too narrow. We have tested no fluoride, whose gap may be several eV too narrow.", "r²SCAN+U can choose the wrong magnetic order, or give one to a crystal that really has none."], "caution": "The crystal's structure or ground state is in some doubt; see the notes after the results.", "values": {"filled_shells": {"K 3p": {"electrons_per_atom": 6.0, "centre_eV": -10.11, "lower_mark_eV": -10.2, "upper_mark_eV": -10.0}, "Cu 3d": {"electrons_per_atom": 9.1, "centre_eV": -2.44, "lower_mark_eV": -4.9, "upper_mark_eV": -0.5}, "Hf 5d": {"electrons_per_atom": 1.4, "centre_eV": -3.88, "lower_mark_eV": -4.9, "upper_mark_eV": -2.1}, "F 2p": {"electrons_per_atom": 5.6, "centre_eV": -2.67, "lower_mark_eV": -4.5, "upper_mark_eV": -1.2}}, "shares_within_0.3_eV_of_the_valence_band_top_percent": {"Cu 3d": 59, "F 2p": 37, "Hf 5d": 1, "the rest": 3}, "shares_within_0.3_eV_of_the_conduction_band_bottom_percent": {"Cu 3d": 79, "F 2p": 17, "the rest": 4}, "shares_of_the_highest_filled_state_percent": {"Cu 3d": 56, "F 2p": 40, "Hf 5d": 1, "the rest": 3}, "shares_of_the_lowest_empty_state_percent": {"Cu 3d": 80, "F 2p": 15, "Hf 5d": 1, "the rest": 4}}, "structure": {"cell": {"a": 8.252, "b": 12.728, "c": 10.053}, "sites": [["K", "8g", 0.2371, 0.0985, 0.25], ["Cu", "8f", 0, 0.1351, 0.5705], ["Hf", "8f", 0, 0.3663, 0.0693], ["F", "4a", 0, 0, 0], ["F", "4c", 0, 0.921, 0.25], ["F", "8f", 0, 0.2074, 0.1125], ["F", "8f", 0, 0.2787, 0.6139], ["F", "8f", 0, 0.4744, 0.6127], ["F", "8g", 0.1407, 0.3662, 0.25], ["F", "16h", 0.233, 0.373, 0.0139]], "relaxed_in": "r²SCAN+U (U = 3 eV on Cu)", "starting_structure": "a measured one from the Crystallography Open Database"}, "ground_state": {"method": "r²SCAN+U", "program": "our DFT code", "energy_above_hull_meV_per_atom": 1, "magnetic_order": "antiferromagnetic"}, "notes_on_the_results": {"notes": ["The highest energy at which K 3p holds most of the states is −10.10 eV, with no empty range between that and the next filled states.", "The remaining notes are on the crystal's structure and ground state.", "The electrons with a U may settle in several states, and this is the lowest that a search found in this cell."]}, "run_times": {"this_property": ["Our DFT code, r²SCAN+U single point with density of states (40 atoms, 48 k-points, 384-point k-mesh for the density of states, spin-polarised): 9.5 min on 16 vCPUs (AMD EPYC)."]}}